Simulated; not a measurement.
{"formula": "La5Ir2Sb", "space_group": "I4/mcm", "property": "orbital make-up of the electronic states", "method": {"name": "r²SCAN, with Löwdin's projections of the states", "program": "our DFT code", "known_error": "In our tests on 61 crystals, our DFT code and VASP agreed within 0.05 eV on a centre and 1 point on a share nine times in ten, but another choice of orbitals often changes a share by 10 to 60% of itself, and typically moves a centre by 0.1 eV, or by 0.3 for an early metal's d and 0.7 for a metal's p."}, "notes": ["Our DFT code projects the states on free atoms' orbitals, made orthogonal by Löwdin's method, and our own script averages over energy, so counts and shares are approximate.", "A shell's centre is the mean energy of the middle 80% of its filled states, over all its element's atoms, and its marks are the means around their 10% and 90% points. Its count includes its share of the bonds, so a formally empty shell has one too.", "Energies are from the Fermi level, and states are counted down to −12 eV, or −17 for La 5d, Sb 5s and Sb 5p. A shell may have gaps between its marks, so its centre is a mean and needn't be a level. Weight in a distant band can pull a mark far out, and the centre too.", "Densities of states are of both spins, and are converged to about 5%, except beside narrow peaks and in dips. Those at the Fermi level are averaged over about 0.1 eV, so beside a steep edge they take in its tail.", "The rest of the states lies in shells that aren't named, such as most elements' outer s, or in no orbital, as between the atoms. Most metals' empty p shells aren't projected on, so their neighbours' counts and shares take in part of that weight.", "The d shell of La is wide enough to take in part of the neighbours' states, so its weight in the filled states and at the Fermi level can be too high.", "The f shell of La is empty in the free atom, so its count is mixed in from other states, and its weight in the filled states and at the Fermi level depends much on the projection.", "These states are calculated without spin–orbit coupling, which would split Ir 5d and Sb 5p."], "caution": "The crystal's structure or ground state is in some doubt; see the notes after the results.", "values": {"filled_shells": {"La 5d": {"electrons_per_atom": 2.1, "centre_eV": -2.13, "lower_mark_eV": -4.1, "upper_mark_eV": -0.2}, "La 4f": {"electrons_per_atom": 0.2, "centre_eV": -1.84, "lower_mark_eV": -3.3, "upper_mark_eV": -0.2}, "Ir 5d": {"electrons_per_atom": 7.9, "centre_eV": -2.6, "lower_mark_eV": -3.4, "upper_mark_eV": -1.9}, "Sb 5s": {"electrons_per_atom": 1.5, "centre_eV": -9.43, "lower_mark_eV": -9.6, "upper_mark_eV": -8.8}, "Sb 5p": {"electrons_per_atom": 3.7, "centre_eV": -2.67, "lower_mark_eV": -3.5, "upper_mark_eV": -1.7}}, "states_at_the_fermi_level_per_eV_per_atom": 0.78, "mean_states_per_eV_per_atom_in_ranges_from_the_fermi_level": {"−1.5 to 0 eV": 0.5, "−0.3 to 0 eV": 0.88, "0 to 0.3 eV": 0.8, "0 to 1.5 eV": 1.26}, "shares_at_the_fermi_level_percent": {"La 5d": 67, "La 4f": 7, "Ir 5d": 7, "Sb 5p": 3, "the rest": 16}, "states_at_the_fermi_level_per_eV_per_atom_of_its_element": {"La 5d": 0.84, "La 4f": 0.087, "Ir 5d": 0.22, "Sb 5s": 0.029, "Sb 5p": 0.17}}, "structure": {"cell": {"a": 8.178, "c": 13.947}, "sites": [["La", "4c", 0, 0, 0], ["La", "16l", 0.1586, 0.6586, 0.133], ["Ir", "8h", 0.3579, 0.8579, 0], ["Sb", "4a", 0, 0, 0.25]], "relaxed_in": "r²SCAN", "starting_structure": "a calculated one from the Alexandria database"}, "ground_state": {"method": "r²SCAN", "program": "our DFT code", "energy_above_hull_meV_per_atom": 23, "magnetic_order": "ferromagnetic", "kind_of_order_is_decided_in_this_method": false}, "notes_on_the_results": {"notes": ["Within 1.5 eV of the Fermi level the density of states, per eV and atom and averaged over about 0.1 eV, is highest (1.74) at +0.85 eV. Unaveraged, it is under 0.002, as in a gap or a very light band, from about −1.77 to −1.47 eV.", "The remaining notes are on the crystal's structure and ground state.", "DFT often gives a metal weak moments that the real one lacks, so this one's may not be real."]}, "run_times": {"this_property": ["Our DFT code, r²SCAN single point with density of states (16 atoms, 5×5×5 k-mesh, 10×10×10 k-mesh for the density of states, spin-polarised): 2.0 min on 16 vCPUs (AMD EPYC)."]}}